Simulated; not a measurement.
{"formula": "Mg3ZnO4", "space_group": "P-43m", "property": "point defect", "of": {"defect": "Li on Zn's site"}, "method": {"name": "HSE06 supercell at one k-point, with the atoms held where r²SCAN left them after a search in PBEsol, and corrected for its size", "program": "VASP 6.6.1, with our DFT code for the band gap and the permittivities, and pydefect 0.10.1 for the correction", "known_error": "Only two deep acceptors' levels were checked, which were 0.06 and 0.13 eV deeper than measured; it binds localised holes less deeply than our study in r²SCAN, by up to 2 eV in the widest gaps."}, "notes": ["Charges from +1 to −1 were calculated, in a supercell of 72 atoms whose images lie 10.2 Å apart. There, at one mean-value k-point, away from Γ, VASP relaxed ten defect structures with PBEsol, and then, with r²SCAN, the best at each charge that the defect held. A relaxation stops, often at its first step in the second functional, once it is predicted to gain under 4 meV more in the first or 8 meV in the second, and that gain is counted. One that runs out of steps may have up to 50 meV left. The size correction (after Kumagai and Oba) uses a static permittivity of 6.3.", "Only the nearest neighbours are listed, so longer bonds may be left out.", "The remaining notes are on the crystal's structure and ground state.", "The gap in r²SCAN is typically 20 to 30% too narrow, by our tests."], "caution": "Some of these results are doubtful; see the notes after them.", "values": {"host_band_gap_eV": 4.45, "stable_charges": [0, -1], "further_charges_may_be_stable": true, "transition_levels": [{"charges": "0/-1", "above_valence_band_eV": 1.13, "below_conduction_band_eV": 3.32}]}, "structure": {"cell": {"a": 4.557}, "sites": [["Mg", "3c", 0, 0.5, 0.5], ["Zn", "1a", 0, 0, 0], ["O", "4e", 0.2518, 0.2518, 0.2518]], "relaxed_in": "r²SCAN", "starting_structure": "a calculated one from the Alexandria database"}, "ground_state": {"method": "r²SCAN", "program": "our DFT code", "energy_above_hull_meV_per_atom": 107, "magnetic_order": "none"}, "notes_on_the_results": {"notes": ["VASP then ran HSE06 on two of the defect's structures and on the perfect cell, with the atoms held. Those are the states that were stable in r²SCAN or might become so, and the hybrid hasn't tested any other charge. The valence-band top is the perfect cell's highest level, moved by r²SCAN's step from its k-point to the true top, and the gap of 4.5 eV is HSE06's by our DFT code.", "As the Fermi level rises through the gap, the defect's charge goes from 0 to −1. (0/−1) lies 1.13 eV above the valence-band top and 3.32 eV below the conduction-band bottom. No positive state was found to be stable in the gap (but no starting structure put a second hole into the first one's distortion).", "Counting from the valence-band top, the study from r²SCAN's energies, in the same gap, has (0/−1) at 1.80 eV. That study's energy at a charge of 0 isn't plain r²SCAN's, whose self-interaction tends to spread a carrier. The trapped hole's energy is taken from its orbital, as calculated in the same structure without that carrier.", "At a charge of −1, it has 4 O at 2.00 to 2.04 Å, where Zn had 4 O at 1.99 Å. At a charge of 0, with one unpaired electron and 78% of the atoms' spin on one O, it has 3 O at 1.92 Å, where Zn had 4 O at 1.99 Å (of which 1 O is now 2.59 Å away), and lies 0.3 Å off the site.", "With self-interaction taken out, the study in r²SCAN traps a hole 1.80 eV from the valence-band top, at a charge of 0. Methods can differ by half an eV or more on such a carrier, even on one structure.", "HSE06 often makes so wide a gap too narrow, by a few tenths of an eV or, in the widest, by over 2 eV, so levels may lie further from one edge or both than is given, and one just inside the true gap may be missed.", "The remaining notes are on the crystal's structure and ground state.", "Another structure of this formula, one from the Materials Project in space group Pm-3m, lies 85 meV per atom below the crystal."]}, "run_times": {"this_property": ["Our DFT code, r²SCAN single point (8 atoms, 5×5×5 k-mesh): 5 s on 4 vCPUs (AMD EPYC).", "Our DFT code, HSE06 single point with band energies (8 atoms, 54 k-points, bands at 1 k-point): 9 s on 16 vCPUs (AMD EPYC).", "Our DFT code, r²SCAN single point with band energies (8 atoms, 256 k-points, bands at 4 k-points): 7 s on 4 vCPUs (AMD EPYC).", "Our DFT code, r²SCAN DFPT Γ-point phonons, permittivity and Born charges with their ground state (8 atoms, 5×5×5 k-mesh, further k-points of its own for the field's response): 24 s on 4 vCPUs (AMD EPYC).", "pydefect, finite-size charge corrections, 14 runs: 2 to 3 s each on 4 vCPUs (AMD EPYC), summing to 34 s.", "Its runs, timed or not, include those on the perfect crystal, and the semilocal search for the defect's structures."]}}